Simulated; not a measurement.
{"formula": "Mo3Si", "space_group": "Pm-3n", "property": "relaxed structure and ground state", "method": {"name": "optB86b-vdW", "program": "VASP 6.6.1", "in_general": "The crystal is relaxed with density functional theory in VASP, a plane-wave PAW code, using optB86b-vdW, a nonlocal van der Waals functional, with spin. DFT starts from a learned potential's guess (PET-MAD or PET-OMat) where that lies near the starting structure, and from the starting structure too where the guess goes far. A few collinear magnetic orders are tried wherever a moment survives, and the relaxation keeps the starting symmetry unless such an order lowers it. All this is at 0 K, for perfectly ordered crystals, without zero-point energy, spin–orbit coupling or a Hubbard U. VASP gives the energies, forces and stresses, and our own optimiser moves the atoms and the cell, with the stress corrected for the finite cutoff."}, "values": {"volume_Å3_per_atom": 14.6, "density_g_per_cm3": 8.98, "formation_energy_eV_per_atom": -0.308, "band_gap_eV": 0.0, "magnetic_order": "none"}, "structure": {"cell": {"a": 4.888}, "sites": [["Mo", "6c", 0.25, 0, 0.5], ["Si", "2a", 0, 0, 0]], "relaxed_in": "optB86b-vdW", "starting_structure": "a measured one from the Crystallography Open Database", "before_relaxation": {"space_group": "Pm-3n", "cell": {"a": 4.889}, "sites": [["Mo", "6c", 0.25, 0, 0.5], ["Si", "2a", 0, 0, 0]]}}, "measured": ["Measured at an unlisted temperature: a = 4.889 Å (Dopovidi Akademii Nauk Ukrains'koi RSR, Seriya A: Fiziko-Tekhnichni ta Matematichni Nauki, page 553, 1970; COD 1539541). The relaxed volume is 0.1% smaller."], "notes_on_the_results": {"notes": ["Relaxed Mo₃Si: space group Pm-3n, 8 atoms in the primitive cell, 14.60 Å³ per atom, 8.98 g/cm³", "Neighbours: Mo has 10 Mo (2 at 2.44 and 8 at 2.99 Å) and 4 Si at 2.73 Å. Si has 12 Mo at 2.73 Å [icosahedron].", "Formation energy: −0.308 eV per atom, from bcc Mo (space group Im-3m) and Si (space group Fd-3m).", "Magnetism: no moments. No lower state came from starting with parallel spins.", "Band gap (optB86b-vdW): none, so it is a metal. The density of states at the Fermi level, averaged over about 0.1 eV, is 0.44 per eV per atom."]}, "run_times": {"this_calculation": ["VASP, optB86b-vdW single point, 4 runs (8 atoms): from 19 s (256 k-points, light settings) to 55 s (500 k-points) on 16 vCPUs, summing to 2.6 min.", "The learned potential PET-OMat, finite-difference Hessian to precondition DFT's relaxation (8 atoms): 10 s on 4 vCPUs (AMD EPYC).", "VASP, optB86b-vdW relaxation (8 atoms, 256 k-points, 3 steps): 78 s on 16 vCPUs (AMD EPYC).", "VASP, optB86b-vdW single point with band energies (8 atoms, 500 k-points, bands at 72 k-points): 57 s on 16 vCPUs (AMD EPYC).", "Together these used 78 vCPU-minutes."]}}